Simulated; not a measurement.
{"formula": "CsKAuSb", "space_group": "P2_1/m", "property": "relaxed structure and formation energy", "method": {"name": "r²SCAN+rVV10", "program": "dft"}, "notes": ["A learned potential took the relaxation's first steps, and DFT finished it. No distortion of lower symmetry was looked for, except any that an order of spins or orbitals brings, so the crystal may be unstable against one.", "The values with spin–orbit coupling rest on a further run, with no atom moved. All the others leave it out.", "The hull is built from a list of measured and predicted phases of these elements, in the same method. Most of those were relaxed by a learned potential and then loosely by DFT, which in a few left the potential's cell as it was.", "In our tests the cohesive energies of 22 transition metals missed by 0.4 eV per atom on average, and a compound carries its elements' errors in proportion.", "The formation energy is relative to bcc Cs, bcc K, fcc Au and rhombohedral Sb.", "Our list of phases has no other structure of this formula, so none was compared.", "Without spin–orbit coupling, a narrow gap in r²SCAN+rVV10 of a compound of Sb, Te, Hg or Tl can be too wide as well as too narrow."], "values": {"formation_energy_eV_per_atom": -0.608, "energy_above_hull_meV_per_atom": 0, "cohesive_energy_eV_per_atom": 2.69, "band_gap_eV": 0.93, "gap_is_direct": false, "least_direct_gap_eV": 1.01, "density_g_per_cm3": 5.56, "volume_Å3_per_atom": 36.64, "magnetic_order": "none", "formation_energy_with_spin_orbit_eV_per_atom": -0.601, "band_gap_with_spin_orbit_eV": 0.87, "least_direct_gap_with_spin_orbit_eV": 0.93, "dimensions_of_bonding": 3, "is_polar": false, "nearest_neighbours_Å": {"Au–Sb": 2.65, "K–Au": 3.6, "Cs–Au": 3.65}, "neighbours": {"Cs": "4 Au (2 at 3.65 and 2 at 3.75 Å), 4 K (1 at 3.72, 1 at 3.90 and 2 at 4.37 Å), 4 Sb (1 at 3.94, 1 at 4.02 and 2 at 4.32 Å) and 2 Cs at 3.94 Å [1 more Sb at 4.70 Å]", "K": "2 Au at 3.60 Å, 4 Sb (1 at 3.60 and 3 at 3.61 Å), 4 Cs (1 at 3.72, 1 at 3.90 and 2 at 4.37 Å) and 2 K at 4.33 Å", "Au": "2 Sb at 2.65 Å (180° apart), 2 Au at 3.36 Å, 2 K at 3.60 Å and 4 Cs (2 at 3.65 and 2 at 3.75 Å)", "Sb": "2 Au at 2.65 Å (79° apart), 4 K (1 at 3.60 and 3 at 3.61 Å) and 4 Cs (1 at 3.94, 1 at 4.02 and 2 at 4.32 Å) [1 more Cs at 4.70 Å]"}, "lowest_mixture_of_other_formulas": [{"formula": "Cs2AuSb", "space_group": "Cmcm", "share_of_atoms": 0.5, "formation_energy_eV_per_atom": -0.622, "structure_is_by_analogy": true}, {"formula": "K2AuSb", "space_group": "Cmcm", "share_of_atoms": 0.5, "formation_energy_eV_per_atom": -0.582, "structure_is_from": "the Materials Project"}], "energy_above_that_mixture_meV_per_atom": -6}, "structure": {"cell": {"a": 6.27, "b": 6.728, "c": 7.402, "beta": 110.18}, "sites": [["Cs", "2e", 0.4491, 0.25, 0.8521], ["K", "2e", 0.805, 0.25, 0.5414], ["Au", "2a", 0, 0, 0], ["Sb", "2e", 0.2009, 0.25, 0.285]], "relaxed_in": "r²SCAN+rVV10", "before_relaxation": {"source": "a calculated one from the Open Quantum Materials Database", "space_group": "P2_1/m", "cell": {"a": 6.539, "b": 7.006, "c": 7.315, "beta": 110.09}, "sites": [["Cs", "2e", 0.4683, 0.25, 0.8517], ["K", "2e", 0.8202, 0.25, 0.5319], ["Au", "2a", 0, 0, 0], ["Sb", "2e", 0.216, 0.25, 0.2784]]}}, "notes_on_the_results": {"notes": ["The relaxed crystal is itself among the listed phases, one from OQMD.", "No moments survive from a start with parallel spins.", "The band gap is indirect, from the zone-boundary point k = (0, 0, 0.5) to Γ. The least direct gap lies at the zone-boundary point k = (0, 0, 0.5). Here k is in the reciprocal axes of the conventional cell."], "on_the_method": {"known_error": "On compounds with a large volume per atom in our tests, it missed measured formation enthalpies by 0.06 eV per atom and volumes by 1.7% on average. Its competing phases and elements may have used any of our builds. Put on one zero, their energies agreed within 0.13 meV per atom in nine of ten, but about one magnetic run in fifty ended in another state."}}, "run_times": {"relaxation_and_ground_state": ["The learned potential PET-MAD, first guess at the structure, which DFT may not use (8 atoms): 22 s on 4 vCPUs (Intel Xeon).", "r²SCAN+rVV10 single point, 2 runs (8 atoms): 10 s (48 k-points) and 16 s (36 k-points, spin-polarised) on 4 vCPUs (Intel Xeon).", "r²SCAN+rVV10 single point (8 atoms, 192 k-points): 13 s on 16 vCPUs (Intel Xeon).", "r²SCAN+rVV10 relaxation, 2 runs (8 atoms): 5 s (150 k-points, 2 steps) and 6 s (60 k-points, 7 steps) on 16 vCPUs (AMD EPYC).", "r²SCAN+rVV10 single point with band energies (8 atoms, 72 k-points, bands at 127 k-points): 13 s on 16 vCPUs (Intel Xeon).", "r²SCAN+rVV10 single point with band energies (8 atoms, 72 k-points, bands at 10 k-points): 17 s on 4 vCPUs (Intel Xeon).", "r²SCAN+rVV10+SOC single point with band energies (8 atoms, 48 k-points, bands at 12 k-points): 12 s on 16 vCPUs (AMD EPYC).", "Together these used 17 vCPU-minutes."]}}